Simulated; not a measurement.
{"formula": "Ca5As3H", "space_group": "P6_3/mcm", "property": "orbital make-up of the electronic states", "method": {"name": "r²SCAN, with Löwdin's projections of the states", "program": "our DFT code", "known_error": "In our tests on 61 crystals, our DFT code and VASP agreed within 0.05 eV on a centre and 1 point on a share nine times in ten, but another choice of orbitals often changes a share by 10 to 60% of itself, and typically moves a centre by 0.1 eV, or by 0.3 for an early metal's d and 0.7 for a metal's p."}, "notes": ["Our DFT code projects the states on free atoms' orbitals, made orthogonal by Löwdin's method, and our own script averages over energy, so counts and shares are approximate.", "A shell's centre is the mean energy of the middle 80% of its filled states, over all its element's atoms, and its marks are the means around their 10% and 90% points. Its count includes its share of the bonds, so a formally empty shell has one too.", "Energies are from the valence-band top, and states are counted down to −12 eV, or −17 for As 4s and As 4p. A shell may have gaps between its marks, so its centre is a mean and needn't be a level. Weight in a distant band can pull a mark far out, and the centre too.", "The shares of the highest filled and the lowest empty state are means over any states that are degenerate with them. Those within 0.3 eV can differ, since a flatter band nearby can outweigh that state.", "The rest of the states lies in shells that aren't named, such as most elements' outer s, or in no orbital, as between the atoms. Most metals' empty p shells aren't projected on, so their neighbours' counts and shares take in part of that weight.", "The empty d shell of Ca is projected on for the shares, and not for the counts.", "The d shell of Ca is wide enough to take in part of the neighbours' states, so its weight in the filled states can be too high."], "values": {"filled_shells": {"As 4s": {"electrons_per_atom": 1.8, "centre_eV": -10.53, "lower_mark_eV": -10.9, "upper_mark_eV": -9.8}, "As 4p": {"electrons_per_atom": 4.9, "centre_eV": -2.42, "lower_mark_eV": -3.6, "upper_mark_eV": -1.4}, "H 1s": {"electrons_per_atom": 1.6, "centre_eV": -4.42, "lower_mark_eV": -5.2, "upper_mark_eV": -2.6}}, "shares_within_0.3_eV_of_the_valence_band_top_percent": {"As 4p": 83, "Ca 3d": 14, "the rest": 2}, "shares_within_0.3_eV_of_the_conduction_band_bottom_percent": {"Ca 3d": 82, "As 4p": 4, "As 4s": 1, "the rest": 13}, "shares_of_the_highest_filled_state_percent": {"As 4p": 92, "Ca 3d": 6, "the rest": 2}, "shares_of_the_lowest_empty_state_percent": {"Ca 3d": 82, "As 4p": 3, "As 4s": 1, "the rest": 13}}, "structure": {"cell": {"a": 8.441, "c": 6.655}, "sites": [["Ca", "4d", "1/3", "2/3", 0], ["Ca", "6g", 0.2476, 0, 0.25], ["As", "6g", 0.6094, 0, 0.25], ["H", "2b", 0, 0, 0]], "relaxed_in": "r²SCAN", "starting_structure": "a calculated one from the Open Quantum Materials Database"}, "ground_state": {"method": "r²SCAN", "program": "our DFT code", "energy_above_hull_meV_per_atom": 0, "magnetic_order": "none"}, "notes_on_the_results": {"notes": ["The remaining notes are on the crystal's structure and ground state.", "At its size, the gap in r²SCAN is typically 20 to 40% too narrow, by our tests, and can be under half the real one."]}, "run_times": {"this_property": ["Our DFT code, r²SCAN single point with density of states, 2 runs (18 atoms, 80 k-points, 576-point k-mesh for the density of states): 48 to 58 s each on 16 vCPUs (Intel Xeon).", "Of these, the runs added for the analysis of the shells (methods run: r²SCAN) used 15 vCPU-minutes.", "Of these, the runs added for the analysis of the band edges (methods run: r²SCAN) used 13 vCPU-minutes.", "A calculation may also rest on runs that weren't added for it."]}}